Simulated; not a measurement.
{"formula": "Cu3ZrTe4", "space_group": "P-43m", "property": "optical response and colour of a metal", "method": {"name": "r²SCAN+rVV10", "program": "dft", "known_error": "In our tests on 21 metals, its reflectance near 633 nm missed the measured one by 4 percentage points in the median, but by 19 to 28 in copper, TiN and AuAl₂, and in an earlier test by 38 in VN."}, "notes": ["The spectrum is that of independent particles, without local fields or spin–orbit coupling. The free electrons' damping isn't calculated, but taken as 0.1 eV. The transitions between bands are smeared by 0.1 eV, and their lifetimes, which would smooth peaks and dips, are left out.", "A reflectance is a flat surface's at normal incidence, and the colour is that of its mirror reflection in daylight. They and ε are means over polarisations. The film is free-standing and has that mean ε, and the sunlight is AM1.5G. The sphere is far smaller than the wavelength, and a value for a range is a mean over photon energy. The dip is the lowest clear local minimum from 390 to 750 nm, and its place is only rough.", "r²SCAN+rVV10 puts the filled d bands of Cu too high, so any transitions from them begin too low, in a true metal by some tenths of an eV.", "The lowest plasmon is taken as the first energy at which ε₁ rises through zero with an ε₂ under 2, or under 5 if that zero is sharp. The strongest peak of energy loss can lie far higher. Over 8 eV ε₁ often grazes zero, so the plasmon can be many eV wide, and another zero could have counted. Its energy hasn't been tested against measurement."], "structure": {"cell": {"a": 5.933}, "sites": [["Cu", "3c", 0, 0.5, 0.5], ["Zr", "1b", 0.5, 0.5, 0.5], ["Te", "4e", 0.2327, 0.2327, 0.2327]], "relaxed_in": "r²SCAN+rVV10", "starting_structure": "a calculated one from the Alexandria database"}, "values": {"unscreened_plasma_energy_of_free_electrons_eV": 2.43, "lowest_plasmon_eV": 15.67, "interband_onset_eV": null, "reflectance_percent": {"450 nm": 39, "550 nm": 34, "633 nm": 26, "650 nm": 24}, "permittivity_at_633_nm": {"ε1": 9.3, "ε2": 0.62}, "dip_in_reflectance": {"wavelength_nm": 400, "reflectance_percent": 37}, "interband_ε2": {"0.5 eV": 14, "0.75 eV": 4.6, "1 eV": 3.9, "1.25 eV": 2.3, "1.5 eV": 1.7, "2 eV": 0.55, "3 eV": 11, "5 eV": 7.6}, "colour_CIELAB": {"L*": 64, "a*": -6, "b*": -8, "C*": 10}, "sunlight_absorbed_by_an_opaque_piece_percent": 70, "daylight_through_a_10_nm_film_percent": 58, "absorption_of_a_small_sphere_in_water_um2_per_um3": {"400 to 700 nm": 5.9, "700 to 1350 nm": 6.0}, "mean_interband_ε2_from_800_to_2500_nm": 4.2}, "ground_state": {"method": "r²SCAN+rVV10", "program": "dft", "energy_above_hull_meV_per_atom": 68, "magnetic_order": "none"}, "notes_on_the_results": {"notes": ["The mean ε₁ first rises through zero at 0.92 eV, but with an ε₂ of 4.8 that is too damped to count as a plasmon. With such a loss a zero counts only if its width is under a fifth of its energy, and this one's width is 0.57 eV. The lowest zero that is sharp, or has little loss, is the plasmon at 15.67 eV.", "Up to 8 eV, the mean ε₂ of the transitions between bands has local peaks of 14 at 3.4 eV, 8.3 at 5.3 eV and 7.4 at 7.5 eV. It is already over 1 at 0.3 eV, the lowest energy that is looked at, so no onset is given. But it falls under 1 higher up. Counting only energies below 5 eV, it stays there longest from 1.81 eV, and that stretch ends at 2.15 eV. A clear window, in which it stays under 1 just above the plasmon, is looked for only where the plasmon lies under 5 eV.", "Between 0.5 and 5 eV, a small sphere of it in water absorbs with its most prominent peak at 0.82 eV, where its cross-section for each volume is 16 μm² per μm³ and ε is −2.3 + 5.2i. By 5 eV that cross-section has risen further, to 37. The sphere's plasmon needs ε₁ near −3.5 and a small ε₂."]}, "run_times": {"this_property": ["r²SCAN+rVV10 single point with independent-particle optics (8 atoms, 500 k-points, 130 bands, k·p interpolation between the k-points): 59 s on 4 vCPUs (AMD EPYC)."]}}